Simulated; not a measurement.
{"formula": "OsOBr2", "space_group": "Immm", "property": "electric field gradients and quadrupole couplings", "method": {"name": "r²SCAN+rVV10", "program": "dft", "known_error": "These runs use the DFT code's usual PAW data, as the ground state did."}, "notes": ["The gradients are for atoms at rest. Vzz is the tensor's principal value of largest size. A coupling is the size of eQVzz/h, for the isotope's tabulated quadrupole moment Q (Stone, IAEA, INDC(NDS)-0833, 2021).", "Spin–orbit coupling is left out, which can move the gradients at and beside Os. In our tests it moved some heavy elements' by next to nothing, and Bi's in Bi₂Se₃ by over half.", "We haven't compared a gradient at Os with measurement, so the known error doesn't cover it.", "The gradients are those of the magnetic state, whose order, uneven filling of the orbitals or slight distortion can give a site a gradient or an asymmetry that the structure's symmetry forbids. Where it makes a site's atoms differ, the largest is given. An NQR line leaves out the hyperfine field of that order, which would split it.", "The gradient at Os depends on how its open d shell is filled, which spin–orbit coupling, left out here, can change. In our tests on four salts of Fe with nearly degenerate d orbitals, the splittings were mostly 1.6 to 3 times too large.", "The remaining notes are on the crystal's structure and ground state.", "Without a U, the gap in r²SCAN+rVV10 of a compound with moments on an open d shell can be several times too narrow.", "r²SCAN+rVV10 can choose the wrong magnetic order, or give one to a crystal that really has none."], "caution": "The crystal's structure or ground state is in some doubt; see the notes after the results.", "values": {"sites": {"Os": {"Vzz_1e21_V_per_m2": -37.0, "asymmetry": 0.18, "Vzz_axis": "along a (towards a neighbouring O)", "isotope": "189Os", "quadrupole_coupling_size_MHz": 769, "highest_NQR_line_MHz": 387}, "O": {"Vzz_1e21_V_per_m2": 2.46, "asymmetry": 0.08, "isotope": "17O", "quadrupole_coupling_size_MHz": 1.52, "highest_NQR_line_MHz": 0.456}, "Br": {"Vzz_1e21_V_per_m2": -44.2, "asymmetry": 0.37, "isotope": "79Br", "quadrupole_coupling_size_MHz": 330, "highest_NQR_line_MHz": 169}}}, "structure": {"cell": {"a": 3.701, "b": 3.767, "c": 11.91}, "sites": [["Os", "2a", 0, 0, 0], ["O", "2b", 0, 0.5, 0.5], ["Br", "4j", 0.5, 0, 0.3577]], "relaxed_in": "r²SCAN+rVV10", "starting_structure": "a calculated one from the Open Quantum Materials Database"}, "ground_state": {"method": "r²SCAN+rVV10", "program": "dft", "energy_above_hull_meV_per_atom": 0, "magnetic_order": "antiferromagnetic"}, "notes_on_the_results": {"notes": ["By Löwdin's projections in the DFT code, Os's d orbitals hold 6.41 electrons, and dxy + dx²−y² − (dxz + dyz)/2 − dz² is +0.63, with z along the axis of Vzz. These counts move charge from anions to cations, so they compare only between sites with like neighbours, and to about 0.03 electron. A positive imbalance makes Vzz more positive, but uneven p orbitals, which aren't counted, often outweigh it.", "The remaining notes are on the crystal's structure and ground state.", "The crystal's relaxation began in space group C2/m with 4 atoms in the primitive cell, and ended within 0.03 Å of the higher symmetry of space group Immm.", "The ground state leaves out spin–orbit coupling, which is strong on Os, and can change or remove the moments, and with them the order and any gap.", "By the formula's charges, its Os has four 5d electrons, and in an octahedron spin–orbit coupling usually leaves such an ion with no moment (J = 0). So the real crystal may well have no moments on Os, and no order of them. In our tests K₂OsBr₆ and Ba₂YIrO₆ kept their moments even with the coupling, though both are really non-magnetic (Warzanowski et al., doi:10.1103/PhysRevB.108.125120, 2023; and Hammerath et al., arXiv:1707.06027, 2017)."]}, "run_times": {"this_property": ["r²SCAN+rVV10 single point with electric field gradients (8 atoms, 240 k-points, spin-polarised): 69 s on 4 vCPUs (Intel Xeon).", "r²SCAN+rVV10 single point (8 atoms, 240 k-points, spin-polarised): 19 s on 16 vCPUs (AMD EPYC).", "Together these used 9.7 vCPU-minutes."]}}